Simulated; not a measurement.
{"formula": "NiAl", "space_group": "C2/m", "property": "plasma frequency and Fermi velocity", "method": {"name": "r²SCAN", "program": "The DFT code and BoltzTraP2 26.3.1", "known_error": "In our tests on 28 metals, its plasma frequencies missed the measured ones by 13% in the median and were mostly too high, most of all in the magnets Fe and FeSn, at 1.7 and 2.6 times the measured."}, "notes": ["BoltzTraP2 interpolated the bands from 1214 irreducible k-points. The sums over the Fermi surface are at 300 K, without spin–orbit coupling. The plasma frequency is Drude's, unscreened. All electrons are taken to have one mean free path λ, which isn't calculated. Correlations that make electrons heavier are left out."], "values": {"plasma_frequency_eV": 4.83, "rms_fermi_velocity_1e5_m_per_s": 5.61, "resistivity_times_mean_free_path_1e-16_ohm_m2": 12.6, "lowest_plasma_frequency_eV": 3.2, "highest_plasma_frequency_eV": 6.15, "resistivity_times_mean_free_path_along_best_axis_1e-16_ohm_m2": 8.18, "resistivity_times_mean_free_path_along_worst_axis_1e-16_ohm_m2": 25.8}, "structure": {"cell": {"a": 11.518, "b": 3.953, "c": 6.59, "beta": 122.67}, "sites": [["Ni", "2a", 0, 0, 0], ["Ni", "4i", 0.1017, 0, 0.4444], ["Ni", "4i", 0.2565, 0, 0.2806], ["Al", "2d", 0, 0.5, 0.5], ["Al", "4i", 0.1541, 0, 0.8519], ["Al", "4i", 0.372, 0, 0.7553]], "relaxed_in": "r²SCAN", "starting_structure": "a calculated one from the Alexandria database"}, "ground_state": {"method": "r²SCAN", "program": "dft", "energy_above_hull_meV_per_atom": 96, "magnetic_order": "none"}, "notes_on_the_results": {"notes": ["The plasma frequency is 6.15 eV along b, 4.68 along a and 3.20 normal to the ab plane, with a root mean square of 4.83. On their own k-mesh, these sums have 0.36 states per eV and atom at the Fermi level.", "The resistivity times λ is 8.18 × 10⁻¹⁶ Ω m² along b, 13.1 at 6° from a and 25.8 at 6° from the normal to the ab plane, with a harmonic mean of 12.6.", "The remaining notes are on the crystal's structure and ground state.", "The crystal lies 96 meV per atom above another structure of this formula, a measured one (COD 9008802) in space group Pm-3m."]}, "run_times": {"this_property": ["r²SCAN single point with band energies, 5 runs (10 atoms, 360 k-points): from 12 s (bands at 164 k-points) to 23 s (bands at 1,214 k-points) on 16 vCPUs (Intel Xeon), summing to 84 s.", "BoltzTraP2, band interpolation and Boltzmann transport, 3 runs (10 atoms, 7 bands): from 7 s (164 irreducible k-points) to 13 s (1,214 irreducible k-points) on 4 vCPUs (AMD EPYC), summing to 28 s.", "Together these used 24 vCPU-minutes."]}}